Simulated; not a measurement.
{"formula": "ScNiZn2", "space_group": "F-43m", "property": "orbital make-up of the electronic states", "method": {"name": "r²SCAN, with Löwdin's projections of the states", "program": "our DFT code", "known_error": "In our tests on 61 crystals, our DFT code and VASP agreed within 0.05 eV on a centre and 1 point on a share nine times in ten, but another choice of orbitals often changes a share by 10 to 60% of itself, and typically moves a centre by 0.1 eV, or by 0.3 for an early metal's d and 0.7 for a metal's p."}, "notes": ["Our DFT code projects the states on free atoms' orbitals, made orthogonal by Löwdin's method, and our own script averages over energy, so counts and shares are approximate.", "A shell's centre is the mean energy of the middle 80% of its filled states, over all its element's atoms, and its marks are the means around their 10% and 90% points. Its count includes its share of the bonds, so a formally empty shell has one too.", "In our tests against measurement (in arXiv:1505.05245 and arXiv:2007.11150), r²SCAN put the d states of Zn and Cd 1.6 to 3.2 eV too high.", "Energies are from the Fermi level, and states are counted down to −12 eV, or −17 for Sc 3d and Zn 3d. A shell may have gaps between its marks, so its centre is a mean and needn't be a level. Weight in a distant band can pull a mark far out, and the centre too.", "Densities of states are of both spins, and are converged to about 5%, except beside narrow peaks and in dips. Those at the Fermi level are averaged over about 0.1 eV, so beside a steep edge they take in its tail.", "The rest of the states lies in shells that aren't named, such as most elements' outer s, or in no orbital, as between the atoms. Most metals' empty p shells aren't projected on, so their neighbours' counts and shares take in part of that weight.", "The d shell of Sc is wide enough to take in part of the neighbours' states, so its weight in the filled states and at the Fermi level can be too high."], "caution": "The crystal's structure or ground state is in some doubt; see the notes after the results.", "values": {"filled_shells": {"Sc 3d": {"electrons_per_atom": 2.4, "centre_eV": -2.04, "lower_mark_eV": -5.6, "upper_mark_eV": -0.3}, "Ni 3d": {"electrons_per_atom": 9.0, "centre_eV": -1.68, "lower_mark_eV": -2.6, "upper_mark_eV": -0.9}, "Zn 3d": {"electrons_per_atom": 9.9, "centre_eV": -7.47, "lower_mark_eV": -7.9, "upper_mark_eV": -7.0}}, "states_at_the_fermi_level_per_eV_per_atom": 0.58, "mean_states_per_eV_per_atom_in_ranges_from_the_fermi_level": {"−1.5 to 0 eV": 0.73, "−0.3 to 0 eV": 0.57, "0 to 0.3 eV": 0.6, "0 to 1.5 eV": 0.35}, "shares_at_the_fermi_level_percent": {"Sc 3d": 45, "Ni 3d": 26, "Zn 3d": 1, "the rest": 28}, "states_at_the_fermi_level_per_eV_per_atom_of_its_element": {"Sc 3d": 1.03, "Ni 3d": 0.6, "Zn 3d": 0.014}}, "structure": {"cell": {"a": 6.14}, "sites": [["Sc", "4a", 0, 0, 0], ["Ni", "4c", 0.25, 0.25, 0.25], ["Zn", "4b", 0.5, 0.5, 0.5], ["Zn", "4d", 0.75, 0.75, 0.75]], "relaxed_in": "r²SCAN", "starting_structure": "a calculated one from the Open Quantum Materials Database"}, "ground_state": {"method": "r²SCAN", "program": "our DFT code", "energy_above_hull_meV_per_atom": 89, "magnetic_order": "none"}, "notes_on_the_results": {"notes": ["Within 1.5 eV of the Fermi level the density of states, per eV and atom and averaged over about 0.1 eV, is highest (3.28) at the lower end of that range. Within 1.5 eV of the Fermi level it is lowest (0.19) at +0.85 eV.", "The remaining notes are on the crystal's structure and ground state.", "Another structure of this formula, one from OQMD in space group Cmcm, lies 79 meV per atom below the crystal."]}, "run_times": {"this_property": ["Our DFT code, r²SCAN single point with density of states (4 atoms, 10×10×10 k-mesh, 19×19×19 k-mesh for the density of states): 29 s on 4 vCPUs (Intel Xeon)."]}}